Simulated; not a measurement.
{"formula": "Ni2MnV3(PO4)6", "space_group": "P1", "property": "band gap and magnetic moments under pressure", "method": {"name": "r²SCAN+U (U = 2.4 eV on Ni, 1.7 eV on Mn and 1 eV on V), from cells of slightly less and more volume with the shape and atoms relaxed, at 0 K", "program": "dft", "known_error": "In our tests of r²SCAN on nine mostly stiff crystals without moments, the gap's dE/d ln V was on average 1.0 eV from the measured one and its dE/dP 7 meV per GPa, though a soft crystal's error per GPa can be many times that, and those tests say nothing of a magnet's slopes."}, "notes": ["The remaining notes are on the crystal's structure and ground state.", "In our tests on oxides, the gap in r²SCAN with a U missed measured ones by 0.5 eV on average, and was about as often too wide as too narrow.", "r²SCAN+U can choose the wrong magnetic order, or give one to a crystal that really has none.", "With a U, an order of the d orbitals can distort a crystal far more than it really does."], "caution": "The crystal's structure or ground state is in some doubt; see the notes after the results.", "values": {"gap_slope_with_pressure_meV_per_GPa": -11.8, "gap_slope_with_log_volume_eV": 1.71, "least_direct_gap_slope_with_log_volume_eV": 1.71, "log_moment_slope_with_log_volume": 0.12, "hydrostatic_bulk_modulus_GPa": 145}, "structure": {"cell": {"a": 8.284, "b": 8.35, "c": 8.459, "alpha": 60.62, "beta": 61.43, "gamma": 61.52}, "sites": [["Ni", "1a", 0, 0, 0], ["Ni", "1a", 0.4979, 0.5035, 0.4989], ["Mn", "1a", 0.1364, 0.1446, 0.1429], ["V", "1a", 0.3559, 0.3582, 0.3557], ["V", "1a", 0.6414, 0.6473, 0.6412], ["V", "1a", 0.8573, 0.8629, 0.8588], ["P", "1a", 0.0469, 0.752, 0.4568], ["P", "1a", 0.2499, 0.5423, 0.9567], ["P", "1a", 0.4545, 0.0435, 0.7456], ["P", "1a", 0.5402, 0.9598, 0.2478], ["P", "1a", 0.7508, 0.4573, 0.0416], ["P", "1a", 0.9503, 0.254, 0.5455], ["O", "1a", 0.0125, 0.81, 0.6148], ["O", "1a", 0.0555, 0.9156, 0.2582], ["O", "1a", 0.09, 0.7401, 0.9476], ["O", "1a", 0.1158, 0.3262, 0.4944], ["O", "1a", 0.1854, 0.3824, 0.9929], ["O", "1a", 0.2478, 0.5902, 0.4328], ["O", "1a", 0.2581, 0.0463, 0.8976], ["O", "1a", 0.3226, 0.4966, 0.1147], ["O", "1a", 0.3828, 0.9959, 0.181], ["O", "1a", 0.4095, 0.5639, 0.7578], ["O", "1a", 0.441, 0.244, 0.5824], ["O", "1a", 0.4924, 0.1189, 0.3203], ["O", "1a", 0.5105, 0.8839, 0.6681], ["O", "1a", 0.5562, 0.7598, 0.4121], ["O", "1a", 0.588, 0.4365, 0.2395], ["O", "1a", 0.6124, 0.0042, 0.8138], ["O", "1a", 0.6806, 0.5055, 0.8811], ["O", "1a", 0.7392, 0.9505, 0.0921], ["O", "1a", 0.751, 0.4179, 0.5672], ["O", "1a", 0.8148, 0.6148, 0.0094], ["O", "1a", 0.8871, 0.6805, 0.4973], ["O", "1a", 0.9103, 0.2582, 0.0527], ["O", "1a", 0.9441, 0.0953, 0.7441], ["O", "1a", 0.978, 0.1912, 0.395]], "relaxed_in": "r²SCAN+U (U = 2.4 eV on Ni, 1.7 eV on Mn and 1 eV on V)", "starting_structure": "a calculated one from the Materials Project"}, "ground_state": {"method": "r²SCAN+U", "program": "dft", "energy_above_hull_meV_per_atom": 35, "band_gap_eV": 0.36, "magnetic_order": "ferromagnetic", "kind_of_order_is_decided_in_this_method": false}, "notes_on_the_results": {"notes": ["With 1% less and more volume (steps of 0.01 in ln V), and the shape and atoms relaxed, in the same magnetic order, the pressure changes by +1.48 and −1.41 GPa, which is a bulk modulus of 145 GPa. Each 1% of volume changes a by 0.34%, b by 0.37% and c by 0.46%, and the angles too.", "The r²SCAN+U gap changes by −16 meV when squeezed and by +18 meV when stretched, so dE/d ln V is 1.71 eV and dE/dP is −11.8 meV per GPa.", "The gap stays direct, so the least direct gap has nearly the same slope.", "The integral of the spin density's size, which is 0.35 μB per atom, changes by −0.11% when squeezed and by +0.12% when stretched, so d ln m/d ln V is 0.12. The net moment doesn't change.", "The remaining notes are on the crystal's structure and ground state.", "The crystal's relaxation began in space group R3 with 36 atoms in the primitive cell, and didn't keep that symmetry.", "The magnetic order is undecided, since the lowest states are too close to rank with confidence."]}, "run_times": {"this_property": ["r²SCAN+U relaxation in a fixed cell, 9 runs (36 atoms, 5×5×5 k-mesh, spin-polarised): from 2.9 min (1 step) to 14 min (9 steps) on 16 vCPUs (AMD EPYC), summing to 91 min.", "r²SCAN+U single point with band energies, 3 runs (36 atoms, 5×5×5 k-mesh, bands at 53 k-points, spin-polarised): 2.5 to 3.1 min each on 16 vCPUs (AMD EPYC), summing to 8.5 min.", "Together these used 26 vCPU-hours."]}}